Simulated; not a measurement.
{"formula": "K3Au2", "space_group": "Immm", "property": "plasma frequency and Fermi velocity", "method": {"name": "r²SCAN", "program": "The DFT code and BoltzTraP2 26.3.1", "known_error": "In our tests on 28 metals, its plasma frequencies missed the measured ones by 13% in the median and were mostly too high, most of all in the magnets Fe and FeSn, at 1.7 and 2.6 times the measured."}, "notes": ["BoltzTraP2 interpolated the bands from 200 irreducible k-points. The sums over the Fermi surface are at 300 K, without spin–orbit coupling. The plasma frequency is Drude's, unscreened. All electrons are taken to have one mean free path λ, which isn't calculated. Correlations that make electrons heavier are left out."], "caution": "The crystal's structure or ground state is in some doubt; see the notes after the results.", "values": {"plasma_frequency_eV": 2.71, "rms_fermi_velocity_1e5_m_per_s": 5.35, "resistivity_times_mean_free_path_1e-16_ohm_m2": 36.4, "lowest_plasma_frequency_eV": 2.32, "highest_plasma_frequency_eV": 3.13, "resistivity_times_mean_free_path_along_best_axis_1e-16_ohm_m2": 26.8, "resistivity_times_mean_free_path_along_worst_axis_1e-16_ohm_m2": 51.2}, "structure": {"cell": {"a": 5.041, "b": 7.381, "c": 9.307}, "sites": [["K", "2a", 0, 0, 0], ["K", "4j", 0.5, 0, 0.2946], ["Au", "4h", 0, 0.1904, 0.5]], "relaxed_in": "r²SCAN", "starting_structure": "a calculated one from the Open Quantum Materials Database"}, "ground_state": {"method": "r²SCAN", "program": "dft", "energy_above_hull_meV_per_atom": 6, "magnetic_order": "none"}, "notes_on_the_results": {"notes": ["The plasma frequency is 3.13 eV along b, 2.63 along c and 2.32 along a, with a root mean square of 2.71. On their own k-mesh, these sums have 0.34 states per eV and atom at the Fermi level.", "The resistivity times λ is 26.8 × 10⁻¹⁶ Ω m² along b, 39.0 along c and 51.2 along a, with a harmonic mean of 36.4.", "The remaining notes are on the crystal's structure and ground state.", "The crystal lies 6 meV per atom above another structure of this formula, one from our own calculations in space group C2/c."]}, "run_times": {"this_property": ["r²SCAN single point with band energies, 2 runs (5 atoms, 288 k-points): 15 s (bands at 100 k-points) and 38 s (bands at 200 k-points) on 4 vCPUs (Intel Xeon).", "r²SCAN single point with band energies (5 atoms, 288 k-points, bands at 320 k-points): 6 s on 16 vCPUs (AMD EPYC).", "BoltzTraP2, band interpolation and Boltzmann transport, 2 runs (5 atoms, 2 bands): 2 s (200 irreducible k-points) and 3 s (100 irreducible k-points) on 4 vCPUs (AMD EPYC).", "Together these used 5.5 vCPU-minutes."]}}